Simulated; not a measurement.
{"formula": "ScInS2", "space_group": "R-3m", "property": "Seebeck coefficient against doping and temperature", "of": {"carriers": "holes"}, "method": {"name": "Boltzmann equation at a constant relaxation time, on r²SCAN's bands with spin–orbit coupling", "program": "The DFT code and BoltzTraP2 26.3.1", "known_error": "In our tests on 18 doped crystals with gaps under 1 eV in r²SCAN, it missed 76 measured coefficients by 24 μV/K in the median, and nine in ten by under 100."}, "notes": ["The undoped values hang on the gap, and the coefficient above all on the assumption that electrons and holes have the same relaxation time. At 300 K they hold only for a perfect crystal, since a real one's defects can outnumber so few carriers.", "Each mass is that of one parabolic band with as many holes and the same conductivity or Seebeck coefficient. Those are of the holes alone, and count the undoped crystal's own among them.", "The values without an axis are for grains of all orientations side by side.", "While one sign of carrier conducts, the coefficient depends on how the relaxation time changes with energy, and not on its length. The second set of values has scattering in proportion to the density of states, which in doped crystals missed measurements by more, nearly always falling short, and sometimes had the wrong sign.", "The highest power factor is sought among the dopings of 10¹⁷ to 10²¹ per cm³ that give the coefficient the carriers' own sign, and leave the Fermi level within 0.5 eV of the gap.", "Doping only moves the Fermi level in the static crystal's bands, which is crude at 10²¹ per cm³. Phonon drag and polarons are left out, and whether the crystal can be so doped or so heated isn't calculated."], "caution": "Some of these results are doubtful; see the notes after them.", "values": {"net_doping_per_cm3": [1e+18, 1e+19, 1e+20, 1e+21], "seebeck_coefficient_microvolt_per_K": {"300 K": [376, 188, 56, null], "600 K": [450, 272, 106, null], "900 K": [211, 302, 146, null]}, "seebeck_coefficient_with_scattering_by_density_of_states_microvolt_per_K": {"300 K": [330, 147, 32, null], "600 K": [413, 224, 67, null], "900 K": [354, 266, 98, null]}, "seebeck_coefficient_by_axis_microvolt_per_K": {"a": {"300 K": [380, 192, 60, null], "600 K": [436, 278, 113, null], "900 K": [16, 284, 155, null]}, "c": {"300 K": [375, 187, 54, null], "600 K": [456, 269, 103, null], "900 K": [344, 310, 142, null]}}, "conductivity_over_relaxation_time_1e18_per_ohm_m_s": {"300 K": [0.09, 0.89, 8.0, null], "600 K": [0.088, 0.84, 7.7, null], "900 K": [0.29, 0.85, 7.4, null]}, "conductivity_over_relaxation_time_by_axis_1e18_per_ohm_m_s": {"a": {"300 K": [0.04, 0.4, 3.8, null], "600 K": [0.041, 0.39, 3.8, null], "900 K": [0.17, 0.41, 3.7, null]}, "c": {"300 K": [0.19, 1.9, 16, null], "600 K": [0.18, 1.7, 16, null], "900 K": [0.51, 1.7, 15, null]}}, "undoped_seebeck_coefficient_microvolt_per_K": {"300 K": 475, "600 K": 224, "900 K": 144}, "undoped_seebeck_coefficient_with_scattering_by_density_of_states_microvolt_per_K": {"300 K": 996, "600 K": 521, "900 K": 361}, "undoped_seebeck_coefficient_by_axis_microvolt_per_K": {"a": {"300 K": 15, "600 K": -62, "900 K": -83}, "c": {"300 K": 775, "600 K": 431, "900 K": 323}}, "undoped_conductivity_over_relaxation_time_1e18_per_ohm_m_s": {"300 K": 2e-05, "600 K": 0.02, "900 K": 0.26}, "undoped_conductivity_over_relaxation_time_by_axis_1e18_per_ohm_m_s": {"a": {"300 K": 1.2e-05, "600 K": 0.013, "900 K": 0.17}, "c": {"300 K": 3.7e-05, "600 K": 0.035, "900 K": 0.43}}, "undoped_carriers_of_each_sign_per_cm3": {"300 K": 160000000000000.0, "600 K": 1.7e+17, "900 K": 2.3e+18}, "fermi_level_below_the_valence_band_top_eV": {"300 K": [-0.05, 0.02, 0.18, null], "600 K": [-0.15, -0.02, 0.17, null], "900 K": [-0.2, -0.09, 0.14, null]}, "conductivity_mass_in_electron_masses": {"300 K": [0.31, 0.32, 0.35, null], "600 K": [0.33, 0.34, 0.37, null], "900 K": [0.35, 0.36, 0.38, null]}, "seebeck_mass_in_electron_masses": {"300 K": [0.4, 0.4, 0.41, null], "600 K": [0.41, 0.41, 0.42, null], "900 K": [0.41, 0.41, 0.42, null]}, "highest_power_factor_over_relaxation_time_1e10_W_per_m_K2_s": {"300 K": 3.4, "600 K": 9.0, "900 K": 16}, "doping_at_that_power_factor_per_cm3": {"300 K": 2e+19, "600 K": 6e+19, "900 K": 1e+20}, "seebeck_coefficient_at_that_power_factor_microvolt_per_K": {"300 K": 137, "600 K": 139, "900 K": 139}, "gap_of_these_bands_eV": 0.61}, "structure": {"cell": {"a": 3.753, "c": 22.289}, "sites": [["Sc", "3a", 0, 0, 0], ["In", "3b", 0, 0, 0.5], ["S", "6c", 0, 0, 0.2691]], "relaxed_in": "r²SCAN", "starting_structure": "a calculated one from the Alexandria database"}, "ground_state": {"method": "r²SCAN", "program": "dft", "energy_above_hull_meV_per_atom": 49, "magnetic_order": "none"}, "notes_on_the_results": {"notes": ["The undoped crystal's own electrons and holes change the coefficient by 10 μV/K or more up to 10¹⁸ per cm³ at 600 K and up to 10¹⁹ at 900 K, and the second set's often at heavier doping and lower temperature too. Those values hang on the gap, and on giving electrons and holes the same relaxation time. r²SCAN usually makes a gap too narrow. HSE06 gives these bands a gap of 0.82 eV.", "The bands have a gap of 0.61 eV, against a gap of 0.62 eV without spin–orbit coupling.", "Within 0.3 eV of their top, the valence bands have maxima at the zone-boundary point k = (0, 0, 1.5) (one valley). Here k is in the reciprocal axes of the conventional cell. Valleys with a barrier of under 15 meV between them count as one. Where two bands cross, the interpolation can make the crossing look like a valley.", "The sums count the calculated bands' states within 1.2 eV of the band edges, with BoltzTraP2's limit on the Fermi function's argument (fd._FD_XMAX) set to 60. For the second set, our script finds the mean squared velocity at each energy in bins of 0.005 meV, on up to eight randomly shifted k-meshes.", "BoltzTraP2 interpolated the bands from 282 k-points that symmetry leaves distinct, and misses further points near the edges by about 1 meV. As a check, the sums were repeated with those further points in the interpolation, with other random shifts. That changes the given tables of Seebeck coefficients and conductivities by 1% or less, with a coefficient's size taken as at least 86 μV/K and at most 500.", "A null Seebeck coefficient at one doping is where the Fermi level would lie over 0.5 eV beyond the gap, which wasn't calculated.", "The remaining notes are on the crystal's structure and ground state.", "Another structure of this formula, one built by analogy with a form of TlScS₂, in space group P6_3/mmc, lies 7 meV per atom below the crystal.", "At its size, the gap in r²SCAN is typically 20 to 40% too narrow, by our tests, and can be under half the real one."]}, "run_times": {"this_property": ["r²SCAN+SOC single point with band energies, 2 runs (4 atoms, 242 k-points): 12 s (bands at 50 k-points) and 12 s (bands at 34 k-points) on 4 vCPUs (AMD EPYC).", "r²SCAN+SOC single point with band energies, 2 runs (4 atoms, 242 k-points): 7 s (bands at 127 k-points) and 7 s (bands at 111 k-points) on 16 vCPUs (AMD EPYC).", "BoltzTraP2, band interpolation and Boltzmann transport, 2 runs (4 atoms, 3 bands): 23 s (322 irreducible k-points) and 24 s (282 irreducible k-points) on 4 vCPUs (AMD EPYC).", "BoltzTraP2, band interpolation and search for valleys (4 atoms, 3 bands, 282 irreducible k-points): 12 s on 4 vCPUs (Intel Xeon).", "Together these used 9.3 vCPU-minutes."]}}